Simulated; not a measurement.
{"formula": "PdCu5Al2", "space_group": "Pbam", "property": "electric field gradients and quadrupole couplings", "method": {"name": "r²SCAN", "program": "our DFT code", "known_error": "In our tests on 74 crystals, 83 quadrupole couplings of various elements lay typically 10% from the measured ones, and within 25% four times in five, though small ones can be far off."}, "notes": ["The gradients are for atoms at rest. Vzz is the tensor's principal value of largest size. A coupling is the size of eQVzz/h, for the isotope's tabulated quadrupole moment Q (Stone, IAEA, INDC(NDS)-0833, 2021). A site's number counts its element's sites in the structure's order.", "The gradient at Pd is what is left of large parts that cancel. In our repeats of gradients over 0.3 × 10²¹ V/m² that passed our other checks, our DFT code's and VASP's sizes differed by over a quarter at 3 of 36 sites of Pd and 12 of 55 of Pt."], "caution": "Some of these results are doubtful; see the notes after them.", "values": {"sites": {"Pd": {"Vzz_1e21_V_per_m2": -5.74, "asymmetry": 0.36, "isotope": "105Pd", "quadrupole_coupling_size_MHz": 91.6, "highest_NQR_line_MHz": 26.8}, "Cu1": {"Vzz_1e21_V_per_m2": -3.44, "asymmetry": 0.46, "Vzz_axis": "at 63° to its shortest bond (to Cu)", "isotope": "63Cu", "quadrupole_coupling_size_MHz": 18.3, "highest_NQR_line_MHz": 9.46}, "Cu2": {"Vzz_1e21_V_per_m2": -2.98, "asymmetry": 0.11, "Vzz_axis": "at 47° to its shortest bond (to Cu)", "isotope": "63Cu", "quadrupole_coupling_size_MHz": 15.8, "highest_NQR_line_MHz": 7.93}, "Cu3": {"Vzz_1e21_V_per_m2": -2.9, "asymmetry": 0.62, "Vzz_axis": "along c", "isotope": "63Cu", "quadrupole_coupling_size_MHz": 15.4, "highest_NQR_line_MHz": 8.18}, "Al": {"Vzz_1e21_V_per_m2": 0.59, "asymmetry": 0.55, "isotope": "27Al", "quadrupole_coupling_size_MHz": 2.1, "highest_NQR_line_MHz": 0.599}}}, "structure": {"cell": {"a": 5.237, "b": 10.478, "c": 3.647}, "sites": [["Pd", "2a", 0, 0, 0], ["Cu", "2c", 0, 0.5, 0], ["Cu", "4g", 0.0103, 0.2551, 0], ["Cu", "4h", 0.2361, 0.6312, 0.5], ["Al", "4h", 0.2412, 0.876, 0.5]], "relaxed_in": "r²SCAN", "starting_structure": "a calculated one from the Alexandria database"}, "ground_state": {"method": "r²SCAN", "program": "our DFT code", "energy_above_hull_meV_per_atom": 41, "magnetic_order": "none"}, "notes_on_the_results": {"notes": ["By Löwdin's projections, Cu1's d orbitals hold 9.75 electrons, and dxy + dx²−y² − (dxz + dyz)/2 − dz² is −0.02, with z along the axis of Vzz; Cu2's d orbitals hold 9.75 electrons, and dxy + dx²−y² − (dxz + dyz)/2 − dz² is −0.03, with z along the axis of Vzz; Cu3's d orbitals hold 9.75 electrons, and dxy + dx²−y² − (dxz + dyz)/2 − dz² is −0.03, with z along the axis of Vzz. These counts move charge from anions to cations, so they compare only between sites with like neighbours, and to about 0.03 electron. A positive imbalance makes Vzz more positive, but uneven p orbitals, which aren't counted, often outweigh it.", "At Pd and Al, a coarser mesh of k-points may change the gradient by up to a quarter, or by 0.04 × 10²¹ V/m² where it is small."]}, "run_times": {"this_property": ["Our DFT code, r²SCAN single point with electric field gradients, 2 runs (16 atoms): 12 s (420 k-points) and 32 s (936 k-points) on 16 vCPUs (AMD EPYC).", "Our DFT code, r²SCAN single point (16 atoms, 420 k-points): 34 s on 16 vCPUs (Intel Xeon).", "Together these used 21 vCPU-minutes."]}}